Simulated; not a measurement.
{"series": "Added Cl atoms in amorphous In–Ga–Zn oxides with In:Zn = 1:2", "what_changes": "Ga's share of the cations, and the rate of cooling where the members' names differ in it", "about": "These values are gathered from the members' own records, and the series may have further members that aren't given here. A pair of members is compared in the methods that have both. The methods disagree on it if two put it in opposite orders, each by more than any stated margin, and it's otherwise too close to tell if one is within that margin. Signs are counted likewise. A percentage is null where the mean size is within the margin. Agreement between methods doesn't show that they're right.", "quantities": [{"quantity": "the mean over sites of the barrier of the lowest hop found at charge −1 (Cl moves to another place), in eV", "methods_and_checks": ["Plane-wave PAW DFT in our DFT code, in periodic amorphous cells of about 72 metal atoms that a learned potential quenched and r²SCAN relaxed. r²SCAN found the structures, and the hybrids are single points there. DD-PBE0 has 1/ε∞ of exact exchange, and HISS is a double range-separated hybrid. Each site is an O that was chosen at random, apart from its cell's others. \"HSE06, relaxed\" is no single point, but has each structure converged again in HSE06. At each charge DFT relaxed starting structures about the site. Where a first round of those gave a form of the wanted sort, with an even number of electrons, a learned potential proposed more. The lowest form of that sort was taken, which needn't be the lowest in the cell. Where hops were searched, it then settled, step by step, into any lower minimum that it reaches with its charge kept, either over less than 0.2 eV or, if that minimum is no hop away, by a way no higher than its lowest hop. The film wasn't annealed about it. Only the ion Cl⁻ was searched, between the film's atoms or in the place of an O that it pushes out. The first starts lay within about 3.5 Å of the chosen O, and were followed wherever they relaxed to. A hop moves the defect by over 1.5 Å, or changes which anions are bonded to each other. It keeps its charge all the way, and in r²SCAN has a barrier back of at least 0.15 eV. Ways on which the charge leaves for a band weren't aimed at, and don't count. A move of under 2.5 Å counts only if the ion both loses a metal and gains one. Changing places with an O was hardly searched. A hop may only cross the void that it's in, and leaving that can take several times as much, so the lowest doesn't show how mobile it is. A hop's barrier is r²SCAN's highest saddle over the start, with no zero-point energy or correction for images. Where it has several, those within 0.1 eV of that one were tested too, and some lower ones, as where its prefactor is large. Its rate adds the waiting time over any of them that lengthens the wait by a quarter or more in some method. An untested one may still be the slowest. A rate is along that one way, and counts no time in any minimum but the start. A hop's end may fall further. A single hop may be undone, so these aren't the activation energies of diffusion. A hop is a site's lowest of its sort in r²SCAN, even where the defect would sooner ionise. A site has no value where none of that sort was converged, and may have none where its search suggests a lower one, so those that have one needn't be typical. Nor has it one in a method in which the hop is shallow, with a filled level at its start or a counted saddle over the conduction edge or within 0.3 eV of it. Of a site's hops that end with the same sort of bonds among anions, only the lowest counts, and none does where a lower way was left unjoined. Two sites that lead to one form and hop count once. The methods share their sites, so they can agree on a difference that is only the sites' scatter. At 14 sites of seven such defects in two compositions, r²SCAN's search was repeated with about twice the starts and paths. Two, of F and Cl in an O's place, found lower starts and hadn't ended. Of the others' 14 lowest barriers, eight stayed within 0.05 eV, and six fell, by 3 to 23%, so a lower hop is often missed. Converged again in cells four times as large, in r²SCAN at the lower cutoff, 13 barriers moved by 0.06 eV (root mean square; 4% of their mean), and one of them by about 20%. Another, which moves 26 atoms, didn't converge there. At the same structures, 94 r²SCAN barriers, none of them O₂'s, differed in VASP by 0.05 eV (root mean square; 4% of their mean), and the oxide ion's by 9%. Against the RPA at the same structures, 131 barriers of F, Cl, N₂ and the oxide ion differed by 8% in r²SCAN, 4% in HSE06, 5% in DD-PBE0 and 14% in HISS (root mean squares, over their mean of 1.3 eV). These defects' prefactors weren't tested, and nor was the harmonic approximation. We know of no measured barrier or rate that is surely this defect's, so these values are unchecked."], "members": [{"member": "In:Ga:Zn = 1:0:2, cooled at 10 K/ps", "note": "Over 6 of 7 sites, with a standard error of about 0.09.", "r²SCAN": 1.04, "HSE06": 1.01, "DD-PBE0": 1.02, "HISS": 0.99, "HSE06, relaxed": 1.01}, {"member": "In:Ga:Zn = 1:1:2, cooled at 30 K/ps", "note": "Over 8 of 8 sites, with a standard error of about 0.20.", "r²SCAN": 1.49, "HSE06": 1.52, "DD-PBE0": 1.53, "HISS": 1.6, "HSE06, relaxed": 1.52}, {"member": "In:Ga:Zn = 1:3:2, cooled at 10 K/ps", "note": "Over 8 of 8 sites, with a standard error of about 0.25.", "r²SCAN": 1.33, "HSE06": 1.34, "DD-PBE0": 1.35, "HISS": 1.38, "HSE06, relaxed": 1.34}], "agreement": {"margin": 0.35, "all methods": {"on_each_member's_sign": {"agree": 3, "disagree": 0}, "on_each_pair's_order": {"agree": 1, "disagree": 0, "too_close_to_tell": 2}}, "HSE06 against r²SCAN": {"on_each_member's_sign": {"agree": 3, "disagree": 0}, "on_each_pair's_order": {"agree": 1, "disagree": 0, "too_close_to_tell": 2}, "mean_difference": 0.00333, "mean_absolute_difference_as_percent_of_the_mean_size": 1.8, "mean_absolute_difference_in_changes_between_members_as_percent_of_their_mean_size": null}, "DD-PBE0 against r²SCAN": {"on_each_member's_sign": {"agree": 3, "disagree": 0}, "on_each_pair's_order": {"agree": 1, "disagree": 0, "too_close_to_tell": 2}, "mean_difference": 0.0133, "mean_absolute_difference_as_percent_of_the_mean_size": 2.1, "mean_absolute_difference_in_changes_between_members_as_percent_of_their_mean_size": null}, "HISS against r²SCAN": {"on_each_member's_sign": {"agree": 3, "disagree": 0}, "on_each_pair's_order": {"agree": 1, "disagree": 0, "too_close_to_tell": 2}, "mean_difference": 0.0367, "mean_absolute_difference_as_percent_of_the_mean_size": 5.4, "mean_absolute_difference_in_changes_between_members_as_percent_of_their_mean_size": null}, "HSE06, relaxed against r²SCAN": {"on_each_member's_sign": {"agree": 3, "disagree": 0}, "on_each_pair's_order": {"agree": 1, "disagree": 0, "too_close_to_tell": 2}, "mean_difference": 0.00333, "mean_absolute_difference_as_percent_of_the_mean_size": 1.8, "mean_absolute_difference_in_changes_between_members_as_percent_of_their_mean_size": null}}}, {"quantity": "the mean over sites of log10 of the rate per second of the lowest hop found at charge −1 (Cl moves to another place), at 400 °C", "methods_and_checks": ["Plane-wave PAW DFT in our DFT code, in periodic amorphous cells of about 72 metal atoms that a learned potential quenched and r²SCAN relaxed. r²SCAN found the structures, and the hybrids are single points there. DD-PBE0 has 1/ε∞ of exact exchange, and HISS is a double range-separated hybrid. Each site is an O that was chosen at random, apart from its cell's others. \"HSE06, relaxed\" is no single point, but has each structure converged again in HSE06. At each charge DFT relaxed starting structures about the site. Where a first round of those gave a form of the wanted sort, with an even number of electrons, a learned potential proposed more. The lowest form of that sort was taken, which needn't be the lowest in the cell. Where hops were searched, it then settled, step by step, into any lower minimum that it reaches with its charge kept, either over less than 0.2 eV or, if that minimum is no hop away, by a way no higher than its lowest hop. The film wasn't annealed about it. Only the ion Cl⁻ was searched, between the film's atoms or in the place of an O that it pushes out. The first starts lay within about 3.5 Å of the chosen O, and were followed wherever they relaxed to. A hop moves the defect by over 1.5 Å, or changes which anions are bonded to each other. It keeps its charge all the way, and in r²SCAN has a barrier back of at least 0.15 eV. Ways on which the charge leaves for a band weren't aimed at, and don't count. A move of under 2.5 Å counts only if the ion both loses a metal and gains one. Changing places with an O was hardly searched. A hop may only cross the void that it's in, and leaving that can take several times as much, so the lowest doesn't show how mobile it is. A hop's barrier is r²SCAN's highest saddle over the start, with no zero-point energy or correction for images. Where it has several, those within 0.1 eV of that one were tested too, and some lower ones, as where its prefactor is large. Its rate adds the waiting time over any of them that lengthens the wait by a quarter or more in some method. An untested one may still be the slowest. A rate is along that one way, and counts no time in any minimum but the start. A hop's end may fall further. A single hop may be undone, so these aren't the activation energies of diffusion. A hop is a site's lowest of its sort in r²SCAN, even where the defect would sooner ionise. A site has no value where none of that sort was converged, and may have none where its search suggests a lower one, so those that have one needn't be typical. Nor has it one in a method in which the hop is shallow, with a filled level at its start or a counted saddle over the conduction edge or within 0.3 eV of it. Of a site's hops that end with the same sort of bonds among anions, only the lowest counts, and none does where a lower way was left unjoined. Rates are from harmonic transition-state theory with quantum modes and no thermal expansion, times Skodje and Truhlar's tunnelling factor for a parabolic barrier. A prefactor is one saddle's rate divided by exp(−barrier/kT), so it includes the zero-point energy, which the barrier leaves out. Every method's rate has r²SCAN's prefactor, in which any other mode within 15 cm⁻¹ of zero counts as 15. Two sites that lead to one form and hop count once. The methods share their sites, so they can agree on a difference that is only the sites' scatter. At 14 sites of seven such defects in two compositions, r²SCAN's search was repeated with about twice the starts and paths. Two, of F and Cl in an O's place, found lower starts and hadn't ended. Of the others' 14 lowest barriers, eight stayed within 0.05 eV, and six fell, by 3 to 23%, so a lower hop is often missed. Converged again in cells four times as large, in r²SCAN at the lower cutoff, 13 barriers moved by 0.06 eV (root mean square; 4% of their mean), and one of them by about 20%. Another, which moves 26 atoms, didn't converge there. At the same structures, 94 r²SCAN barriers, none of them O₂'s, differed in VASP by 0.05 eV (root mean square; 4% of their mean), and the oxide ion's by 9%. Against the RPA at the same structures, 131 barriers of F, Cl, N₂ and the oxide ion differed by 8% in r²SCAN, 4% in HSE06, 5% in DD-PBE0 and 14% in HISS (root mean squares, over their mean of 1.3 eV). These defects' prefactors weren't tested, and nor was the harmonic approximation. We know of no measured barrier or rate that is surely this defect's, so these values are unchecked."], "members": [{"member": "In:Ga:Zn = 1:0:2, cooled at 10 K/ps", "note": "Over 6 of 7 sites, with a standard error of about 0.74.", "r²SCAN": 4.4, "HSE06": 4.7, "DD-PBE0": 4.7, "HISS": 4.9, "HSE06, relaxed": 4.7}, {"member": "In:Ga:Zn = 1:1:2, cooled at 30 K/ps", "note": "Over 8 of 8 sites, with a standard error of about 1.24.", "r²SCAN": 1.7, "HSE06": 1.5, "DD-PBE0": 1.4, "HISS": 1.0, "HSE06, relaxed": 1.5}, {"member": "In:Ga:Zn = 1:3:2, cooled at 10 K/ps", "note": "Over 8 of 8 sites, with a standard error of about 1.80.", "r²SCAN": 2.9, "HSE06": 2.8, "DD-PBE0": 2.7, "HISS": 2.5, "HSE06, relaxed": 2.8}], "agreement": {"margin": 2.54, "all methods": {"on_each_member's_sign": {"agree": 1, "disagree": 0, "too_close_to_tell": 2}, "on_each_pair's_order": {"agree": 1, "disagree": 0, "too_close_to_tell": 2}}, "HSE06 against r²SCAN": {"on_each_member's_sign": {"agree": 2, "disagree": 0, "too_close_to_tell": 1}, "on_each_pair's_order": {"agree": 1, "disagree": 0, "too_close_to_tell": 2}, "mean_difference": 0.0, "mean_absolute_difference_as_percent_of_the_mean_size": 6.7, "mean_absolute_difference_in_changes_between_members_as_percent_of_their_mean_size": null}, "DD-PBE0 against r²SCAN": {"on_each_member's_sign": {"agree": 2, "disagree": 0, "too_close_to_tell": 1}, "on_each_pair's_order": {"agree": 1, "disagree": 0, "too_close_to_tell": 2}, "mean_difference": -0.0667, "mean_absolute_difference_as_percent_of_the_mean_size": 8.9, "mean_absolute_difference_in_changes_between_members_as_percent_of_their_mean_size": null}, "HISS against r²SCAN": {"on_each_member's_sign": {"agree": 1, "disagree": 0, "too_close_to_tell": 2}, "on_each_pair's_order": {"agree": 1, "disagree": 0, "too_close_to_tell": 2}, "mean_difference": -0.2, "mean_absolute_difference_as_percent_of_the_mean_size": 17.8, "mean_absolute_difference_in_changes_between_members_as_percent_of_their_mean_size": null}, "HSE06, relaxed against r²SCAN": {"on_each_member's_sign": {"agree": 2, "disagree": 0, "too_close_to_tell": 1}, "on_each_pair's_order": {"agree": 1, "disagree": 0, "too_close_to_tell": 2}, "mean_difference": 0.0, "mean_absolute_difference_as_percent_of_the_mean_size": 6.7, "mean_absolute_difference_in_changes_between_members_as_percent_of_their_mean_size": null}}}, {"quantity": "the mean over sites of the formation energy at charge −1, in eV", "methods_and_checks": ["Plane-wave PAW DFT in our DFT code, in periodic amorphous cells of about 72 metal atoms that a learned potential quenched and r²SCAN relaxed. r²SCAN found the structures, and the hybrids are single points there. DD-PBE0 has 1/ε∞ of exact exchange, and HISS is a double range-separated hybrid. Each site is an O that was chosen at random, apart from its cell's others. \"HSE06, relaxed\" is no single point, but has each structure converged again in HSE06. At each charge DFT relaxed starting structures about the site. Where a first round of those gave a form of the wanted sort, with an even number of electrons, a learned potential proposed more. The lowest form of that sort was taken, which needn't be the lowest in the cell. Where hops were searched, it then settled, step by step, into any lower minimum that it reaches with its charge kept, either over less than 0.2 eV or, if that minimum is no hop away, by a way no higher than its lowest hop. The film wasn't annealed about it. Only the ion Cl⁻ was searched, between the film's atoms or in the place of an O that it pushes out. The first starts lay within about 3.5 Å of the chosen O, and were followed wherever they relaxed to. A formation energy has the Fermi level at the same method's conduction edge, counts Cl from ½Cl₂ at rest, and has Kumagai and Oba's correction for a charge's images. A site that has no such form, as one that traps nothing, has no value. Two sites that lead to one form count once. The methods share their sites, so they can agree on a difference that is only the sites' scatter. At 30 sites of ten such defects in three compositions, r²SCAN's search was repeated with up to twice the starts and other random shakes. Of their 55 forms, 51 kept their energy within 0.05 eV. The other four differed by 0.3 to 0.5 eV (20 to 35% of r²SCAN's mean gap), two each way, so a search can miss a lower form. In cells four times as large, relaxed again in r²SCAN at the lower cutoff and with no new search, 55 formation energies moved by 0.13 eV, and 39 levels by 0.12 (root mean squares; both about 9% of that gap). Those of charged added O, of two holes and of two trapped electrons moved by up to 0.5. At the same structures, 16 r²SCAN levels differed in VASP by 0.04 eV, and 47 formation energies by 0.08 (root mean squares; 3 and 6% of that gap). No energy or level of this defect in an amorphous film was compared with a measurement, so those and their trends with composition are unchecked. In crystals, the enthalpies of making ZnCl₂, GaCl₃ and InCl₃ from their metals' oxides and Cl₂, with O₂ given off, were compared with measured ones, at 298 K and with r²SCAN's harmonic modes. HSE06's were 0.06 eV off for each Cl (a root mean square; 25% of these small enthalpies), within our bar of 0.2 eV, r²SCAN's 28%, DD-PBE0's 24% and HISS's 9%. HSE06's changes between metals were off by 12% of the measured changes, within our bar of 50%. None has dispersion, which would lower these open crystals, so errors may cancel there. HSE06's gap of amorphous InGaZnO₄ is 21% under measured ones, and DD-PBE0's and HISS's are 8 to 9% over."], "members": [{"member": "In:Ga:Zn = 1:0:2, cooled at 10 K/ps", "note": "Over 7 of 7 sites, with a standard error of about 0.11. Hops were searched at 7 sites, which lets a form settle lower.", "r²SCAN": -0.79, "HSE06": -0.66, "DD-PBE0": -0.98, "HISS": -1.31, "HSE06, relaxed": -0.69}, {"member": "In:Ga:Zn = 1:1:2, cooled at 30 K/ps", "note": "Over 8 of 8 sites, with a standard error of about 0.13. Hops were searched at 7 sites, which lets a form settle lower.", "r²SCAN": -1.15, "HSE06": -1.05, "DD-PBE0": -1.53, "HISS": -1.63, "HSE06, relaxed": -1.08}, {"member": "In:Ga:Zn = 1:3:2, cooled at 10 K/ps", "note": "Over 8 of 8 sites, with a standard error of about 0.13. Hops were searched at 8 sites, which lets a form settle lower.", "r²SCAN": -1.09, "HSE06": -0.94, "DD-PBE0": -1.48, "HISS": -1.42, "HSE06, relaxed": -0.98}], "agreement": {"margin": 0.18, "all methods": {"on_each_member's_sign": {"agree": 3, "disagree": 0}, "on_each_pair's_order": {"agree": 1, "disagree": 0, "too_close_to_tell": 2}}, "HSE06 against r²SCAN": {"on_each_member's_sign": {"agree": 3, "disagree": 0}, "on_each_pair's_order": {"agree": 2, "disagree": 0, "too_close_to_tell": 1}, "mean_difference": 0.127, "mean_absolute_difference_as_percent_of_the_mean_size": 12.5, "mean_absolute_difference_in_changes_between_members_as_percent_of_their_mean_size": 13.9}, "DD-PBE0 against r²SCAN": {"on_each_member's_sign": {"agree": 3, "disagree": 0}, "on_each_pair's_order": {"agree": 2, "disagree": 0, "too_close_to_tell": 1}, "mean_difference": -0.32, "mean_absolute_difference_as_percent_of_the_mean_size": 31.7, "mean_absolute_difference_in_changes_between_members_as_percent_of_their_mean_size": 55.6}, "HISS against r²SCAN": {"on_each_member's_sign": {"agree": 3, "disagree": 0}, "on_each_pair's_order": {"agree": 1, "disagree": 0, "too_close_to_tell": 2}, "mean_difference": -0.443, "mean_absolute_difference_as_percent_of_the_mean_size": 43.9, "mean_absolute_difference_in_changes_between_members_as_percent_of_their_mean_size": 52.8}, "HSE06, relaxed against r²SCAN": {"on_each_member's_sign": {"agree": 3, "disagree": 0}, "on_each_pair's_order": {"agree": 2, "disagree": 0, "too_close_to_tell": 1}, "mean_difference": 0.0933, "mean_absolute_difference_as_percent_of_the_mean_size": 9.2, "mean_absolute_difference_in_changes_between_members_as_percent_of_their_mean_size": 11.1}}}]}